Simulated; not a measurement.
{"title": "A matched pair for the selective deposition of HfO₂: HfCl₄, with hexyne as the inhibitor, on W(110) and on Si₃N₄", "precursor": "HfCl₄ [hafnium tetrachloride]", "inhibitor": "hexyne [3-hexyne]", "co-reactant": "H₂O [water]", "series": ["Selective deposition: each precursor, after hexyne [3-hexyne], on two surfaces. The first is bare W(110), and the second is amorphous Si₃N₄ with 4.3 NH₂ and 4.3 NH per nm²", "Selective deposition: HfCl₄ [hafnium tetrachloride], after each inhibitor, on two surfaces. The first is bare W(110), and the second is amorphous Si₃N₄ with 4.3 NH₂ and 4.3 NH per nm²"], "method": "Plane-wave PAW DFT, on periodic slabs. Learned potentials quenched any glass and proposed the poses and paths, and r²SCAN+rVV10 refined the lowest, so it gives the structures, bond lengths and charges. The other functionals' energies are single points on those structures, with hybrids only where the slab has a gap. A lower pose or path may exist, and only a few sorts of first reaction were searched. On a layer those were up to three sorts at what is left of the surface, and one attack on the inhibitor.", "known_errors": "Such calculations failed our test of whether they predict a measured selectivity. A kinetic rule, which we fixed beforehand, turned their energies into a call of growth on one surface, on the other, or with no selectivity. It was right for 22 of 50 published cases (44%), where always saying “no selectivity” is right for 25. Of the 25 selective cases it got 6 and had 3 backwards, and it called 9 of the other 25 selective. Where all the functionals agreed it was right for 19 of 38. On 24 further cases it got 11, as does that same guess. This tests the slabs, the energies and that rule together, and says nothing of any one energy's accuracy. The simpler comparisons of rates that are given here weren't tested themselves, and neither they nor the methods' agreement should be read as a forecast of whether or where a film grows. Each surface is one small, ideal patch, which is taken to stay as it is. A rate is that of the most reactive site that was found, however scarce, so a face with few such sites can seem as reactive as one with many. Steps, grain boundaries, dirt, later reactions, the precursor's decomposition in the gas and the growth of nuclei are left out, so a ratio of first steps' rates isn't a film's selectivity. This method's transition states missed our check against measurements: r²SCAN+rVV10 put 18 of 19, mostly of small molecules on silicon and metals, lower against the gas than experiments do, and was off by 0.38 eV on average (76% of their mean size, or 3.7 decades in a rate at 250 °C), and rev-vdW-DF2 by 0.30 eV (59%). A second check judged r²SCAN+rVV10's mean errors by pass marks that we fixed beforehand. Its measurements are mostly of small molecules, and its desorptions mostly of weakly bound ones, near 200 K. The 55 free-energy barriers to desorption from metals were 22% off, mostly too high, which passes, but is no better than guessing one value for all (rev-vdW-DF2 was 30% off, mostly too low, and misses). Without Au and Ag r²SCAN+rVV10's error is 32%, which would miss. The 31 on bare oxides and graphite were 18% off, which passes (rev-vdW-DF2 was 29% off, and misses). The 20 prefactors of desorption were 1.5 decades off, mostly too high, which only just passes, but is no better than guessing one value for all. The 16 free-energy barriers to a first reaction on metals were 26% off, mostly too low, which misses (rev-vdW-DF2 was 26% off, mostly too low, and misses). The 14 free-energy barriers to a layer's decomposition on metals were 51% off, mostly too high, which misses, and is no better than guessing one value for all (rev-vdW-DF2 was 50% off, and misses). The worst was four times too high, in a perfect layer that left its fragments no free site, and 3 more layers gave no value. The 10 chances that a precursor reacts at a collision were 4.2 decades off, too high in 8, which misses, and is no better than guessing one value for all (rev-vdW-DF2 was 4.0 decades off, too high in 8, and misses). About half of those references are our estimates from the dose that saturates a face, whereas the calculation is for its best site. The 12 chances that H₂ or CH₄ reacts at a collision with a metal were 1.6 decades off, too high in 12, which passes (rev-vdW-DF2 was 1.0 decades off, too high in 10, and passes). The 43 full layers' densities were 27% off, which misses. On metals the outcome was right for 42 of 43 molecules that react on heating, and 18 of 27 that leave whole, which misses. Another 5 of its slowest cases hadn't ended. No rate was checked for a precursor of Mo, Ru or Hf, on a native oxide, or for any precursor on a layer. The Si₃N₄ slab isn't in its lowest form. The values here count from the slab as it was prepared, unless they say otherwise.", "definitions": "Energies are electronic ones, in eV, with no zero-point term. A binding energy, a top and a reaction energy count from the surface and the molecule apart, and are negative where they lie lower. A reaction's top is its highest saddle, or what stands in for one, and its products may lie higher still. Its barrier is that top above the whole molecule's bound state, as it's given. No barrier was searched between that state and the gas or a path's start, so the desorption barrier is taken as the binding's size. A reaction's values are those of the site where its path was followed, and its product may lie lower at another. A table of the fastest reaction's rates takes each method's own fastest at each temperature. But on a layer each reaction's way in from the gas was followed too, and gives the top where it's the harder step. A layer's loss counts from the intact layer, with any co-reactant apart. It's that of one of the better-held molecules, so a weaker one may go sooner, and the last ones later. A method that has no value for it is given r²SCAN+rVV10's in the fates. Those and the uptakes are a freshly dosed layer's, before any co-reactant. A star marks what is bound to the surface, and ·H a molecule or ligand that has taken up a hydrogen.", "rates": {"about": "Rates are by transition-state theory, from each named method's energies on r²SCAN+rVV10's structures, with a value for each temperature. The spread is the range of the methods' logarithms. rev-vdW-DF2 and optB88-vdW are close kin, so their agreement shows little. Gases are ideal, with their translation, rigid rotation, symmetry number and spin. Calculated vibrations are r²SCAN+rVV10's harmonic ones, of the whole molecule and of the surface's light atoms that it engages. A small imaginary one counts as real, and any under 50 cm⁻¹ is raised to that. Vibrations from the clean face are r²SCAN+rVV10's harmonic ones for the same sort of state without the inhibitor, so they leave out any entropy that crowding takes. Estimated vibrations come from a rule of ours, which turns a gas's rigid motions into soft vibrations and is fitted to calculated ones, so their prefactors are only typical ones. On 919 calculated states, most of them outside that fit, it misses the free energy's thermal part by 12% on average (about 13-fold in a rate at 280 °C), and by far more with bulky ligands, so it's shifted to match a like calculated state where there is one. Every site is taken to cover 0.2 nm², to match the calculated one, to ignore its neighbours and to trap each molecule that strikes it while it's empty. Desorption follows from that by detailed balance. “At once” marks a constant over kT/h, about 10¹³ s⁻¹, where this theory fails and no spread is given. A reaction's rate is how fast an unreacted site is converted for good, if that were its only reaction. A product can fall back until its by-product leaves, or until a further step uses it up, which is assumed to take a second. Only the time that a site spends unreacted is counted, so a rate can exceed that step's. A layer's group that leaves as a molecule counts as lost only once it's in the gas. An H atom that splits off an arriving molecule on a metal is assumed not to return. The rate includes the wait for a molecule, so it can't exceed the collisions, and methods that all reach that limit may still differ on the barrier. Tunnelling, other conformers and a weakly bound molecule's free gliding are left out, so the spread isn't the whole error. These are single steps on an ideal face, and not rates of growth.", "celsius": [150, 250, 350], "pressures_Pa": {"precursor": 10, "inhibitor": 100, "co-reactant": 100}}, "surfaces": {"W(110)": {"is": "bare W(110)", "work_function_eV": {"r²SCAN+rVV10": 4.99}}, "Si₃N₄": {"is": "amorphous Si₃N₄ with 4.3 NH₂ and 4.3 NH per nm²", "note": "This is one patch of 1.2 nm² of one glass, whose sites differ from each other and from other patches'. Its top has tetrahedra that share an edge, which may be unusually reactive.", "slab's_band_edges_from_the_vacuum_eV": {"r²SCAN+rVV10": {"highest_filled": -4.53, "lowest_empty": -0.76}, "HSE06-D3(BJ)": {"highest_filled": -5.15, "lowest_empty": -0.75}}}}, "precursor_on_the_clean_surfaces": {"W(110)": {"cell": "1.13 nm², 64 atoms before the gas, 3×3 k-points and 510 eV", "whole_molecule": {"held_by": "4 bonds between its Hf and the face's W and 3 bonds between its Cl and the face's W", "shortest_distances_Å": {"its Hf to the face's W": 2.76, "its Cl to the face's W": 2.51}, "its_most_stretched_bond": "Hf–Cl, by 10%", "bader_charge_of_the_bound_molecule_e": -0.65, "binding_energy_eV": {"r²SCAN+rVV10": -3.09, "rev-vdW-DF2": -2.74, "optB88-vdW": -2.7, "spread": "0.39 eV (13%)"}, "vibrations": "calculated", "desorption": {"log10_prefactor_per_second_at_250_C": 17.4, "log10_rate_constant_per_second": {"r²SCAN+rVV10": [-18.1, -11.3, -6.7], "rev-vdW-DF2": [-14.0, -8.0, -3.9], "optB88-vdW": [-13.5, -7.6, -3.6], "spread": [4.6, 3.7, 3.1]}}}, "fastest_reaction_by_r²SCAN+rVV10_at_250_C": {"equation": "HfCl₄ → HfCl₃* + Cl*", "doubts": ["Some of these results are doubtful; see the notes after them."], "sort": "scission of its Hf–Cl bond", "lengths_at_its_top_Å": {"Hf–Cl, parting": 3.27}, "bader_charge_of_the_gas's_atoms_at_its_end_e": -1.16, "reaction_energy_eV": {"rev-vdW-DF2": -2.66, "optB88-vdW": -2.48}, "vibrations": "calculated", "log10_prefactor_per_second_at_250_C": 12.2, "notes_on_the_results": {"doubts": ["By r²SCAN+rVV10 at 250 °C its product mostly falls back, so its rate rests on the assumed further step, and would be higher if that is quicker, as when its parts move apart on the metal or one of them desorbs."]}}}, "Si₃N₄": {"cell": "1.16 nm², 105 atoms before the gas, 1×1 k-points and 510 eV", "whole_molecule": {"held_by": "2 bonds between its Hf and the face's N and 1 hydrogen bond between its Cl and the face's H", "shortest_distances_Å": {"its Hf to the face's N": 2.32, "its Cl to the face's H": 2.37}, "its_most_stretched_bond": "Hf–Cl, by 7%", "bader_charge_of_the_bound_molecule_e": -0.2, "binding_energy_eV": {"r²SCAN+rVV10": -2.08, "rev-vdW-DF2": -1.84, "optB88-vdW": -2.03, "HSE06-D3(BJ)": -2.35, "ωB97M-V": -2.29, "spread": "0.51 eV (25%)"}, "vibrations": "calculated", "desorption": {"log10_prefactor_per_second_at_250_C": 17.7, "log10_rate_constant_per_second": {"r²SCAN+rVV10": [-5.6, -1.1, 1.9], "rev-vdW-DF2": [-2.8, 1.1, 3.8], "optB88-vdW": [-5.0, -0.7, 2.3], "HSE06-D3(BJ)": [-8.9, -3.8, -0.3], "ωB97M-V": [-8.2, -3.2, 0.1], "spread": [6.1, 4.9, 4.1]}}}, "fastest_reaction_by_r²SCAN+rVV10_at_250_C": {"equation": "N–H* + HfCl₄ → N–HfCl₃* + HCl", "sort": "exchange of its Cl with the face's N–H", "lengths_at_its_top_Å": {"N–H, parting": 1.52, "Hf–Cl, parting": 4.18, "Hf–N, forming": 2.13}, "reaction_energy_with_the_by_product_in_the_gas_eV": {"r²SCAN+rVV10": -0.81, "rev-vdW-DF2": -0.64, "optB88-vdW": -0.76, "HSE06-D3(BJ)": -1.02, "ωB97M-V": -0.99, "spread": "0.38 eV (47%)"}, "desorption_barrier_of_the_by_product_eV": {"r²SCAN+rVV10": 0.48, "rev-vdW-DF2": 0.44, "optB88-vdW": 0.48, "HSE06-D3(BJ)": 0.49, "ωB97M-V": 0.37, "spread": "0.12 eV (25%)"}, "vibrations": "calculated", "log10_prefactor_per_second_at_250_C": 12.0}}}, "inhibitor_on_the_clean_surfaces": {"W(110)": {"cell": "1.13 nm², 64 atoms before the gas, 3×3 k-points and 510 eV", "whole_molecule": {"held_by": "6 bonds between its C and the face's W", "shortest_distances_Å": {"its C to the face's W": 2.14}, "its_most_stretched_bond": "C–C, by 18%", "bader_charge_of_the_bound_molecule_e": -1.23, "binding_energy_eV": {"r²SCAN+rVV10": -5.03, "rev-vdW-DF2": -4.49, "optB88-vdW": -4.3, "spread": "0.73 eV (15%)"}, "vibrations": "calculated", "desorption": {"log10_prefactor_per_second_at_250_C": 19.1, "log10_rate_constant_per_second": {"r²SCAN+rVV10": [-40.7, -29.2, -21.5], "rev-vdW-DF2": [-34.2, -24.0, -17.1], "optB88-vdW": [-31.9, -22.2, -15.6], "spread": [8.8, 7.0, 5.9]}}}, "fastest_reaction_by_r²SCAN+rVV10_at_250_C": {"equation": "hexyne → C₆H₉* + H*, by C–H scission", "doubts": ["Some of these results are doubtful; see the notes after them."], "sort": "scission of one of its C–H bonds", "lengths_at_its_top_Å": {"C–H, parting": 1.64}, "bader_charge_of_the_gas's_atoms_at_its_end_e": -1.89, "reaction_energy_eV": {"r²SCAN+rVV10": -5.15, "rev-vdW-DF2": -4.57, "optB88-vdW": -4.35, "spread": "0.80 eV (16%)"}, "vibrations": "calculated", "log10_prefactor_per_second_at_250_C": 13.4, "notes_on_the_results": {"doubts": ["By r²SCAN+rVV10 at 250 °C its H could return within a second, so its rate holds only if that H is carried off.", "Its reaction energy is that of a lower form of the product, to which no way was calculated."]}}}, "Si₃N₄": {"cell": "1.16 nm², 105 atoms before the gas, 1×1 k-points and 510 eV", "whole_molecule": {"held_by": "no bond or hydrogen bond, going by distances", "shortest_distances_Å": {"its C to the face's H": 2.4}, "bader_charge_of_the_bound_molecule_e": 0.0, "binding_energy_eV": {"r²SCAN+rVV10": -0.74, "rev-vdW-DF2": -0.69, "optB88-vdW": -0.89, "HSE06-D3(BJ)": -0.83, "ωB97M-V": -0.82, "spread": "0.20 eV (27%)"}, "vibrations": "calculated", "desorption": {"log10_prefactor_per_second_at_250_C": 16.9, "log10_rate_constant_per_second": {"r²SCAN+rVV10": [9.3, 10.7, 11.7], "rev-vdW-DF2": [9.9, 11.2, 12.1], "optB88-vdW": [7.5, 9.3, 10.5], "HSE06-D3(BJ)": [8.3, 9.9, 11.0], "ωB97M-V": [8.4, 10.0, 11.1], "spread": [2.4, 1.9, 1.6]}}}, "fastest_reaction_by_r²SCAN+rVV10_at_250_C": {"equation": "N–H* + hexyne → N–(hexyne·H)*", "doubts": ["Some of these results are doubtful; see the notes after them."], "sort": "addition of the face's N–H across its C≡C bond", "lengths_at_its_top_Å": {"N–H, parting": 1.05, "H–C, forming": 1.93, "C–N, forming": 1.87}, "bader_charge_of_the_gas's_atoms_at_its_end_e": 0.39, "reaction_energy_eV": {"r²SCAN+rVV10": -1.73, "rev-vdW-DF2": -1.67, "optB88-vdW": -1.76, "HSE06-D3(BJ)": -1.84, "ωB97M-V": -1.67, "spread": "0.17 eV (10%)"}, "vibrations": "calculated", "log10_prefactor_per_second_at_250_C": 11.1, "notes_on_the_results": {"doubts": ["Its reaction energy is that of a lower form of the product, to which no way was calculated."]}}, "other_reactions": [{"equation": "hexyne → C₆H₁₀*, with new covalent bonds", "doubts": ["Some of these results are doubtful; see the notes after them."], "r²SCAN+rVV10": {"reaction_energy_eV": -1.77}, "notes_on_the_results": {"doubts": ["Bonds changed as its surface was relaxed, so that may differ from its description.", "Its reaction energy is that of a lower form of the product, to which no way was calculated."]}}]}}, "inhibitor_layers": {"W(110)": {"form": "a layer of C₆H₉ from hexyne, held by C–W bonds (hexyne → C₆H₉* + ½ H₂)", "molecules_in_the_cell": 5, "molecules_per_nm2": 3.4, "height_Å": 4.8, "bonds_to_the_face": {"C–W": {"for_each_molecule": 7.0, "mean_Å": 2.26}}, "share_of_the_face_hidden_from_above": 0.96, "widest_opening_from_above_Å": 1.0, "widest_opening_with_one_missing_Å": 3.5, "energy_of_adding_the_first_eV": {"r²SCAN+rVV10": -4.07, "rev-vdW-DF2": -3.72, "optB88-vdW": -3.58, "spread": "0.49 eV (12%)"}, "loss_by_H₂O": {"equation": "C₆H₉* + H₂O → hexyne + OH*", "doubts": ["Some of these results are doubtful; see the notes after them."], "note": "In r²SCAN+rVV10 its top is crossed far faster than this, and the rate is set by the escape of what leaves.", "reaction_energy_with_the_by_product_adsorbed_eV": {"rev-vdW-DF2": -1.01, "optB88-vdW": -1.09}, "reaction_energy_with_the_by_product_in_the_gas_eV": {"r²SCAN+rVV10": 2.38, "rev-vdW-DF2": 2.11, "optB88-vdW": 1.95, "spread": "0.43 eV (18%)"}, "vibrations": "calculated", "log10_rate_per_molecule_per_second": {"rev-vdW-DF2": [-16.5, -11.5, -8.2], "optB88-vdW": [-15.2, -10.1, -7.0]}, "notes_on_the_results": {"doubts": ["The layer is crowded, in that its weakest molecule gains 1.1 eV less than a lone one in r²SCAN+rVV10. Any one molecule's loss can relieve that, so a fast loss may only thin the layer."]}}}, "Si₃N₄": {"no_layer": "No layer was built, since by r²SCAN+rVV10 the whole molecule leaves within a second even at 100 °C, and no reaction that was found would leave a lasting product within an hour at 1 kPa and up to 400 °C."}}, "precursor_on_a_full_layer": {"W(110)": {"cell": "1.48 nm², with 159 atoms in the slab and its layer, 2×2 k-points and a cutoff of 510 eV", "not_searched": ["No attack on the inhibitor was searched, since none of the usual sorts suits it and this precursor."], "whole_molecule": {"held_by": "no bond or hydrogen bond, going by distances", "shortest_distances_Å": {"its Hf to an inhibitor's H": 2.9}, "height_of_its_Hf_above_the_undisturbed_layer's_highest_heavy_atom_Å": 2.7, "bader_charge_of_the_bound_molecule_e": -0.01, "binding_energy_eV": {"r²SCAN+rVV10": -0.48, "rev-vdW-DF2": -0.4, "optB88-vdW": -0.58, "spread": "0.18 eV (37%)"}, "vibrations": "estimated", "desorption": {"log10_prefactor_per_second_at_250_C": 16.5, "log10_rate_constant_per_second": {"r²SCAN+rVV10": [12.0, 12.9, "at once"], "rev-vdW-DF2": ["at once", "at once", "at once"], "optB88-vdW": [10.9, 12.0, 12.7]}}}, "fastest_reaction_by_r²SCAN+rVV10_at_250_C": {"equation": "HfCl₄ → HfCl₃* + Cl*", "doubts": ["Some of these results are doubtful; see the notes after them."], "sort": "scission of its Hf–Cl bond", "lengths_at_its_top_Å": {"Hf–Cl, parting": 3.2}, "reaction_energy_eV": {"r²SCAN+rVV10": 0.69, "rev-vdW-DF2": 0.89, "optB88-vdW": 0.82, "spread": "0.20 eV (29%)"}, "vibrations": "from the clean face and estimated", "log10_prefactor_per_second_at_250_C": 11.3, "notes_on_the_results": {"doubts": ["By r²SCAN+rVV10 at 250 °C its product mostly falls back, so its rate rests on the assumed further step, and would be higher if that is quicker."]}}}}, "precursor_on_a_layer_with_one_molecule_missing": {"W(110)": {"cell": "1.48 nm², with 144 atoms in the slab and its layer, 2×2 k-points and a cutoff of 510 eV", "not_searched": ["No attack on the inhibitor was searched, since none of the usual sorts suits it and this precursor."], "whole_molecule": {"held_by": "no bond or hydrogen bond, going by distances", "shortest_distances_Å": {"its Cl to the face's W": 3.36}, "height_of_its_Hf_above_the_undisturbed_layer's_highest_heavy_atom_Å": 1.2, "bader_charge_of_the_bound_molecule_e": -0.06, "binding_energy_eV": {"r²SCAN+rVV10": -0.62, "rev-vdW-DF2": -0.53, "optB88-vdW": -0.73, "spread": "0.20 eV (32%)"}, "vibrations": "estimated", "desorption": {"log10_prefactor_per_second_at_250_C": 16.5, "log10_rate_constant_per_second": {"r²SCAN+rVV10": [10.4, 11.6, 12.4], "rev-vdW-DF2": [11.5, 12.5, "at once"], "optB88-vdW": [9.1, 10.5, 11.4], "spread": [2.4, 2.0, null]}}}}}, "comparison": {"about": "These are calculated steps on ideal slabs, and no forecast of whether or where a film grows, even where the methods agree. A rule that we built on such steps called 22 of 50 published cases of selective deposition rightly (44%), where always saying “no selectivity” gets 25. What follows comes from the same states as the rates above. The precursor's uptake is how often an empty site gains it for at least a second. Where the bound molecule stays that long, every collision is assumed to count, less any that a calculated saddle before that state turns back. Otherwise it's the collisions times the chance of its likeliest reaction that leaves its central atom there. It has a range where a product can fall back or carry that atom off, or where the whole molecule, if it ignored its neighbours, would fill most sites but leaves within a second, as the further step that uses that state up takes a second or no time. Where r²SCAN+rVV10 has a by-product leave within that second, its calculated exit is the further step, and gives no range. By our own criterion the inhibitor stays where a lone molecule takes the layer's form within 100 s at 100 Pa, and then can't return to the gas within a second. A form that loses an H to a metal, or an acidic one to a bare metallic nitride's N or a metal's adsorbed O (whose hop to the metal is assumed), stays instead unless it's over 0.2 eV uphill in free energy, with that H adsorbed or gone as H₂ at 0.1 Pa, and always where we lack the H's energy. The layer is then taken to be complete, unless heat removes one of its molecules, or takes one over the top of a scission on a metal (other than a β hydrogen's), within a second, which may only thin it, and the precursor then has no rate. Nor has it where a form that wouldn't last crosses such a top, or loses one of two fragments other than H, sooner than it returns to the gas. Otherwise, where no form stays the surface is taken to be clean, though a few molecules may still break there, and where only another form does, whose layer wasn't calculated, the precursor has no rate. A layer is full by our own cut-off on what a further molecule gains, and a missing molecule's site is as it was before the inhibitor came. Further bonds, cross-links and reactions of a molecule's leftover ligands are left out, and only a few sorts of loss were searched. A form that has given off a by-product is assumed not to return, though on a hydroxylated oxide it might, by taking a neighbouring OH's proton.", "the_inhibitor's_fate": {"W(110)": {"note": "These leave out its decomposition, which has no calculated rate.", "r²SCAN+rVV10": ["stays unless it decomposes", "stays unless it decomposes", "stays unless it decomposes"], "rev-vdW-DF2": ["stays unless it decomposes", "stays unless it decomposes", "stays unless it decomposes"], "optB88-vdW": ["stays unless it decomposes", "stays unless it decomposes", "stays unless it decomposes"]}, "Si₃N₄": {"r²SCAN+rVV10": ["reacts too slowly to stay", "reacts too slowly to stay", "reacts too slowly to stay"], "rev-vdW-DF2": ["reacts too slowly to stay", "reacts too slowly to stay", "reacts too slowly to stay"], "optB88-vdW": ["reacts too slowly to stay", "reacts too slowly to stay", "reacts too slowly to stay"], "HSE06-D3(BJ)": ["reacts too slowly to stay", "reacts too slowly to stay", "reacts too slowly to stay"], "ωB97M-V": ["reacts too slowly to stay", "reacts too slowly to stay", "reacts too slowly to stay"]}}, "log10_of_the_precursor's_uptake_on_W(110)_over_that_on_Si₃N₄": {"without the inhibitor": {"r²SCAN+rVV10": [0.0, 0.0, 0.0], "rev-vdW-DF2": [0.0, 0.0, 0.0], "optB88-vdW": [0.0, 0.0, 0.0], "spread": [0.0, 0.0, 0.0]}}, "at_250_C": {"the inhibitor": "By r²SCAN+rVV10, on W(110) the inhibitor stays unless it decomposes, and on Si₃N₄ it reacts too slowly to stay. On W(110) no rate is given for the layer's loss by heat.", "without the inhibitor": "By r²SCAN+rVV10, on W(110) the precursor binds by 3.1 eV and stays, and is assumed to be taken up at every collision, which is an upper limit, as any barrier on its way in is left out. On Si₃N₄ the precursor binds by 2.1 eV and stays, and is assumed to be taken up at every collision, which is an upper limit, as any barrier on its way in is left out. Its calculated uptake is within tenfold on the two by all 3 methods. It's over 1 s⁻¹ on both by all 3 methods."}}}